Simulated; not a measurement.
{"formula": "CsCu2I3", "space_group": "Cmcm", "property": "relaxed structure and ground state", "method": {"name": "rVV10", "program": "VASP 6.6.1", "in_general": "The crystal is relaxed with density functional theory in VASP, a plane-wave PAW code, using rVV10, a nonlocal van der Waals functional, with spin. DFT starts from a learned potential's guess (PET-MAD or PET-OMat) where that lies near the starting structure, and from the starting structure too where the guess goes far. A few collinear magnetic orders are tried wherever a moment survives, and the relaxation keeps the starting symmetry unless such an order lowers it. All this is at 0 K, for perfectly ordered crystals, without zero-point energy, spin–orbit coupling or a Hubbard U. VASP gives the energies, forces and stresses, and our own optimiser moves the atoms and the cell, with the stress corrected for the finite cutoff.", "caveats": ["Spin–orbit coupling, which is left out, may narrow this gap. In our tests on 207 iodides, pooled over methods from PBE and r²SCAN to hybrids and G₀W₀, it took 0.2 eV off the gap in the median, and up to 0.5."]}, "structure": {"cell": {"a": 9.992, "b": 13.138, "c": 6.387}, "sites": [["Cs", "4c", 0, 0.1606, 0.25], ["Cu", "8e", 0.3678, 0, 0], ["I", "4c", 0, 0.632, 0.25], ["I", "8g", 0.2186, 0.8829, 0.25]], "relaxed_in": "rVV10", "starting_structure": "a measured one from the Crystallography Open Database", "before_relaxation": {"space_group": "Cmcm", "cell": {"a": 10.548, "b": 13.172, "c": 6.097}, "sites": [["Cs", "4c", 0, 0.1722, 0.25], ["Cu", "8e", 0.351, 0, 0], ["I", "4c", 0, 0.6204, 0.25], ["I", "8g", 0.217, 0.881, 0.25]]}}, "values": {"volume_Å3_per_atom": 34.94, "density_g_per_cm3": 5.08, "formation_energy_eV_per_atom": -0.611, "band_gap_eV": 1.57, "least_direct_gap_eV": 1.57, "magnetic_order": "none"}, "measured": ["Measured at an unlisted temperature: a = 10.548 Å, b = 13.172 Å and c = 6.097 Å (Jiang et al., RSC Advances, 2023; COD 7246302). The relaxed volume is 1.0% smaller. In the measured cell, the relaxed fractional coordinates put every atom within 0.18 Å of its measured place."], "notes_on_the_results": {"notes": ["Relaxed CsCu₂I₃: space group Cmcm, 12 atoms in the primitive cell, 34.94 Å³ per atom, 5.08 g/cm³", "Neighbours: Cs has 10 I at 3.91 to 4.25 Å [2 more I at 5.01 Å]. Cu has 3 Cu (1 at 2.64 and 2 at 3.19 Å) and 4 I (2 at 2.67 and 2 at 2.70 Å) [CuI₄ tetrahedron, angles 105 to 121°]. I1 has 4 Cu at 2.70 Å and 2 Cs at 4.20 Å. I2 has 2 Cu at 2.67 Å (73° apart) and 4 Cs (2 at 3.91, 1 at 4.05 and 1 at 4.25 Å).", "DFT ends in this structure both from the starting structure and from a learned potential's guess.", "Formation energy: −0.611 eV per atom, from bcc Cs (space group Im-3m), fcc Cu (space group Fm-3m) and solid I₂ (space group Cmce).", "Magnetism: no moments survive from a start with parallel spins.", "Band gap (rVV10): 1.57 eV, direct, at Γ. Spin–orbit coupling, which is left out, may narrow this gap. In our tests on 207 iodides, pooled over methods from PBE and r²SCAN to hybrids and G₀W₀, it took 0.2 eV off the gap in the median, and up to 0.5."]}, "run_times": {"this_calculation": ["VASP, rVV10 single point, 3 runs (12 atoms): from 72 s (16 k-points, spin-polarised, light settings) to 99 s (54 k-points) on 16 vCPUs, summing to 4.1 min.", "The learned potential PET-OMat, finite-difference Hessian to precondition DFT's relaxation, 2 runs (12 atoms): 8 to 9 s each on 4 vCPUs (Intel Xeon).", "VASP, rVV10 relaxation, 2 runs (12 atoms): 5.1 min (8 k-points, 9 steps) and 7.0 min (16 k-points, 7 steps) on 16 vCPUs.", "VASP, rVV10 single point with band energies (12 atoms, 24 k-points, bands at 75 k-points): 3.6 min on 16 vCPUs (AMD EPYC).", "Together these used 5.3 vCPU-hours."]}}